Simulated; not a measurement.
{"formula": "TiMo2Se4S2", "space_group": "P3m1", "property": "Seebeck coefficient against doping and temperature", "of": {"carriers": "electrons"}, "method": {"name": "Boltzmann equation at a constant relaxation time, on HSE06's bands with spin–orbit coupling, as our own script fitted them to its levels and r²SCAN's", "program": "The DFT code and BoltzTraP2 26.3.1", "known_error": "In our tests on five undoped semimetals at 300 K, it had the wrong sign in two, and missed the measured coefficients by 8 to 79 μV/K, while it gave another, Fe₂VAl, a false gap of about 1 eV. In later tests with the DFT code on ScAs and WSi₂, whose bands overlap by over 1 eV, it had the right signs, and missed their small coefficients by up to 7 μV/K. Our only test on a doped crystal whose bands overlap by over 0.1 eV in r²SCAN was Cu₃SbSe₄, which is really a semiconductor, and there it missed measured coefficients by up to 370 μV/K. Our checks add no k-points between the lines that a note describes, so a value can occasionally be off by several times what they show, above all where many bands cross near an edge, as in a supercell."}, "notes": ["Each mass is that of one parabolic band with as many electrons and the same conductivity or Seebeck coefficient. Those are of the electrons alone, and count the undoped crystal's own among them.", "While one sign of carrier conducts, the coefficient depends on how the relaxation time changes with energy, and not on its length. The second set of values has scattering in proportion to the density of states, which in doped crystals missed measurements by more, nearly always falling short, and sometimes had the wrong sign.", "Doping only moves the Fermi level in the static crystal's bands, which is crude at 10²¹ per cm³. Phonon drag and polarons are left out, and whether the crystal can be so doped or so heated isn't calculated."], "caution": "Some of these results are doubtful; see the notes after them.", "structure": {"cell": {"a": 3.315, "c": 19.614}, "sites": [["Ti", "1a", 0, 0, 0], ["Mo", "1a", 0, 0, 0.348], ["Mo", "1b", "1/3", "2/3", 0.6791], ["Se", "1a", 0, 0, 0.595], ["Se", "1a", 0, 0, 0.7635], ["Se", "1b", "1/3", "2/3", 0.2637], ["Se", "1b", "1/3", "2/3", 0.4322], ["S", "1b", "1/3", "2/3", 0.0764], ["S", "1b", "1/3", "2/3", 0.9233]], "relaxed_in": "r²SCAN+rVV10", "starting_structure": "a calculated one from the Alexandria database"}, "values": {"net_doping_per_cm3": [1e+18, 1e+19, 1e+20, 1e+21], "seebeck_coefficient_microvolt_per_K": {"300 K": [-24, -51, -190, -75], "600 K": [-1, -8, -71, -115], "900 K": [30, 27, -7, -117]}, "seebeck_coefficient_with_scattering_by_density_of_states_microvolt_per_K": {"300 K": [127, 126, 42, -70], "600 K": [107, 107, 98, -62], "900 K": [90, 90, 89, -14]}, "seebeck_coefficient_by_axis_microvolt_per_K": {"a": {"300 K": [-41, -70, -201, -75], "600 K": [-4, -12, -77, -116], "900 K": [26, 22, -12, -118]}, "c": {"300 K": [123, 134, 216, null], "600 K": [74, 77, 105, null], "900 K": [174, 174, 173, null]}}, "conductivity_over_relaxation_time_1e18_per_ohm_m_s": {"300 K": [1.3, 1.3, 2.0, 14], "600 K": [3.9, 3.9, 4.1, 13], "900 K": [7.1, 7.1, 7.0, 13]}, "conductivity_over_relaxation_time_by_axis_1e18_per_ohm_m_s": {"a": {"300 K": [1.7, 1.7, 2.9, 21], "600 K": [5.6, 5.6, 5.9, 20], "900 K": [10, 10, 10, 19]}, "c": {"300 K": [0.4, 0.36, 0.16, null], "600 K": [0.49, 0.48, 0.4, null], "900 K": [0.6, 0.59, 0.53, null]}}, "undoped_seebeck_coefficient_microvolt_per_K": {"300 K": -21, "600 K": 0, "900 K": 30}, "undoped_seebeck_coefficient_with_scattering_by_density_of_states_microvolt_per_K": {"300 K": 127, "600 K": 107, "900 K": 90}, "undoped_seebeck_coefficient_by_axis_microvolt_per_K": {"a": {"300 K": -38, "600 K": -4, "900 K": 26}, "c": {"300 K": 122, "600 K": 74, "900 K": 174}}, "undoped_conductivity_over_relaxation_time_1e18_per_ohm_m_s": {"300 K": 1.3, "600 K": 3.9, "900 K": 7.1}, "undoped_conductivity_over_relaxation_time_by_axis_1e18_per_ohm_m_s": {"a": {"300 K": 1.7, "600 K": 5.6, "900 K": 10}, "c": {"300 K": 0.4, "600 K": 0.49, "900 K": 0.6}}, "undoped_carriers_of_each_sign_per_cm3": {"300 K": 3.1e+19, "600 K": 1e+20, "900 K": 1.9e+20}, "fermi_level_above_the_conduction_band_bottom_eV": {"300 K": [-0.07, -0.06, -0.03, 0.07], "600 K": [-0.1, -0.1, -0.07, 0.05], "900 K": [-0.13, -0.13, -0.11, 0.03]}, "conductivity_mass_in_electron_masses": {"300 K": [1.8, 1.8, 1.8, 2.0], "600 K": [2.0, 2.0, 2.0, 2.2], "900 K": [2.3, 2.3, 2.3, 2.5]}, "seebeck_mass_in_electron_masses": {"300 K": [4.0, 4.0, 3.9, 2.6], "600 K": [2.8, 2.8, 2.8, 2.3], "900 K": [2.4, 2.4, 2.3, 2.1]}, "highest_power_factor_over_relaxation_time_1e10_W_per_m_K2_s": {"300 K": 13, "600 K": 18, "900 K": 17}, "doping_at_that_power_factor_per_cm3": {"300 K": 4e+20, "600 K": 8e+20, "900 K": 1e+21}, "seebeck_coefficient_at_that_power_factor_microvolt_per_K": {"300 K": -150, "600 K": -128, "900 K": -117}, "gap_of_these_bands_eV": 0.05}, "ground_state": {"method": "r²SCAN+rVV10", "program": "dft", "energy_above_hull_meV_per_atom": 70, "magnetic_order": "none"}, "notes_on_the_results": {"notes": ["The bands are r²SCAN's, corrected by a fit to HSE06's own levels at 35 k-points. Near the edges the fit misses a point that is left out of it by about 6 meV, on average.", "The bands have a gap of 0.05 eV, against an overlap of 0.15 eV in r²SCAN with spin–orbit coupling. A narrow gap or an overlap can change much with the method, and these results with it. HSE06 was made self-consistent on a thin k-mesh, which can widen a narrow gap by about 0.05 eV.", "The sums count the calculated bands' states within 1.2 eV of the band edges, with BoltzTraP2's limit on the Fermi function's argument (fd._FD_XMAX) set to 60. For the second set, our script finds the mean squared velocity at each energy in bins of 0.005 meV, on up to eight randomly shifted k-meshes.", "BoltzTraP2 interpolated the bands from 417 k-points that symmetry leaves distinct, and misses further points near the edges by about 1 meV. The crystal's lattice planes lie up to 19.6 Å apart, so each k-point near a band edge was put on a line of 16 across the zone, at right angles to those planes. As a check, the sums were repeated with lines of half as many, and with a Fourier series that is smoother from one line to the next, and on a coarser mesh of the interpolated bands, each time with other random shifts. That changes the given tables of Seebeck coefficients and conductivities by 3% or less, with a coefficient's size taken as at least 86 μV/K and at most 500. The values along an axis are null wherever it conducts under 2% as well as the best, since the fit's errors of a few meV can exceed the bands' own dispersion along it.", "If the real crystal has a gap, even HSE06 may leave it too narrow or closed, since the structure was relaxed without one, which can move the bonds that set it.", "The undoped crystal's own electrons and holes change the coefficient by 10 μV/K or more up to 10²⁰ per cm³ at 300 K, up to 10²⁰ at 600 K and up to 10²¹ at 900 K, and the second set's often at heavier doping and lower temperature too. Those values, of which some even have their sign reversed, hang on the gap, and on giving electrons and holes the same relaxation time.", "The undoped values hang on the gap, and the coefficient above all on the assumption that electrons and holes have the same relaxation time. At 300 K the two sets disagree even in its sign, so the bands alone don't settle it.", "The values without an axis are for grains of all orientations side by side. It can conduct under 5% as well along c as it does at best, so the coefficient there is of little use, and a few carriers of the other sign can set it.", "The highest power factor is sought among the dopings of 10¹⁷ to 10²¹ per cm³ that give the coefficient the carriers' own sign, and leave the Fermi level within 0.5 eV of the gap. At 900 K it is still rising at one of those limits.", "The remaining notes are on the crystal's structure and ground state.", "The ground state's bands, in r²SCAN+rVV10, touch or overlap only slightly, and that functional can close a real gap."]}, "run_times": {"this_property": ["r²SCAN single point, 2 runs (9 atoms): 17 s (98 k-points) and 41 s (450 k-points) on 4 vCPUs (Intel Xeon).", "r²SCAN single point with band energies, 2 runs (9 atoms, 288 k-points): 22 s (bands at 172 k-points) and 28 s (bands at 428 k-points) on 16 vCPUs (Intel Xeon).", "r²SCAN single point with band energies (9 atoms, 288 k-points, bands at 14 k-points): 56 s on 4 vCPUs (Intel Xeon).", "r²SCAN+SOC single point with band energies, 6 runs (9 atoms, 441 k-points): from 47 s (bands at 4 k-points) to 67 s (bands at 80 k-points) on 16 vCPUs (Intel Xeon), summing to 5.7 min.", "Gaussian-process model of a hybrid's correction to the bands, 3 runs: 1 s each on 4 vCPUs (AMD EPYC), summing to 3 s.", "HSE06+SOC single point with band energies, 2 runs (9 atoms, 25 k-points, light settings): 5.5 min (bands at 12 k-points) and 6.1 min (bands at 18 k-points) on 16 vCPUs (Intel Xeon).", "r²SCAN+SOC single point with band energies, 3 runs (9 atoms, 441 k-points, bands at 110 k-points): 75 s to 1.7 min each on 16 vCPUs (Intel Xeon), summing to 4.3 min.", "BoltzTraP2, band interpolation and Boltzmann transport, 4 runs (9 atoms, 8 bands): from 14 s (213 irreducible k-points) to 87 s (417 irreducible k-points) on 4 vCPUs (AMD EPYC), summing to 3.0 min.", "Together these used 6.3 vCPU-hours."]}}